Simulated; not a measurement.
{"formula": "Ba2BiSbO6", "space_group": "C2/m", "property": "point defect", "of": {"defect": "N on O's site", "site": ["O", "8j", 0.0294, 0.2666, 0.2999]}, "method": {"name": "DD-RSH-CAM supercell at one k-point, with the atoms held where r²SCAN left them after a search in PBEsol, and corrected for its size", "program": "VASP 6.6.1, with our DFT code for the band gap and the permittivities, and pydefect 0.10.1 for the correction", "known_error": "Four deep acceptors' levels were 0.4 to 1.2 eV deeper than measured."}, "notes": ["Charges from +1 to −1 were calculated, in a supercell of 60 atoms whose images lie 10.5 Å apart. There, at one mean-value k-point, away from Γ, VASP relaxed eleven defect structures with PBEsol, and then, with r²SCAN, the best at each charge that the defect held. A relaxation stops, often at its first step in the second functional, once it is predicted to gain under 4 meV more in the first or 8 meV in the second, and that gain is counted. One that runs out of steps may have up to 50 meV left. The size correction (after Kumagai and Oba) uses a static permittivity of 28 to 32 by axis. Of two sites it is on the one that is lowest at a charge of −1, by 0.03 eV in PBEsol. Its other charges were started only there, and on another site its levels may differ.", "VASP then ran DD-RSH-CAM on four of the defect's structures and on the perfect cell, with the atoms held. Those are the states that were stable in r²SCAN or might become so, and the hybrid hasn't tested any other charge. The valence-band top is the perfect cell's highest level, moved by r²SCAN's step from its k-point to the true top, and the gap of 3.5 eV is DD-RSH-CAM's by our DFT code. These values leave out spin–orbit coupling, which narrows the ground state's gap by 0.26 eV. DD-RSH-CAM's share of exact exchange falls from 100% at short range to 20% at long range, which is the inverse of the crystal's electronic permittivity, and is half way between at 0.4 Å.", "Only the nearest neighbours are listed, so longer bonds may be left out.", "In our tests on nine oxides of Zn, Cd or main-group metals, DD-RSH-CAM's gap was always wider than the measured one, by 0.7 eV on average. So this gap may be too wide, and levels may lie nearer one edge or both than is given.", "The remaining notes are on the crystal's structure and ground state.", "With spin–orbit coupling a gap in r²SCAN is usually too narrow, so it needn't be nearer the real one than the gap without."], "caution": "Some of these results are doubtful; see the notes after them.", "values": {"host_band_gap_eV": 3.48, "stable_charges": [1, 0, -1], "transition_levels": [{"charges": "+1/0", "above_valence_band_eV": 0.55, "below_conduction_band_eV": 2.93}, {"charges": "0/-1", "above_valence_band_eV": 1.13, "below_conduction_band_eV": 2.35}]}, "structure": {"cell": {"a": 10.465, "b": 6.041, "c": 6.094, "beta": 125.32}, "sites": [["Ba", "4i", 0.2489, 0, 0.7459], ["Bi", "2a", 0, 0, 0], ["Sb", "2d", 0, 0.5, 0.5], ["O", "4i", 0.2692, 0, 0.2141], ["O", "8j", 0.0294, 0.2666, 0.2999]], "relaxed_in": "r²SCAN", "starting_structure": "a measured one from the Crystallography Open Database"}, "ground_state": {"method": "r²SCAN", "program": "our DFT code", "energy_above_hull_meV_per_atom": 0, "magnetic_order": "none"}, "notes_on_the_results": {"notes": ["As the Fermi level rises through the gap, the defect's charge goes from +1 to 0, then −1. (+1/0) lies 0.55 eV above the valence-band top and 2.93 eV below the conduction-band bottom. (0/−1) lies 1.13 eV above the valence-band top and 2.35 eV below the conduction-band bottom.", "Counting from the valence-band top, the study from r²SCAN's energies, in HSE06's gap of 2.8 eV, has (+1/0) unsettled at 0.04 eV; (0/−1) at 0.69 eV. That puts (0/−1) 2.12 eV below HSE06's conduction-band bottom. That study's energy at a charge of 0 isn't plain r²SCAN's, whose self-interaction tends to spread a carrier. The trapped hole's energy is taken from its orbital, as calculated in the same structure without that carrier.", "At a charge of −1, it has 1 Sb at 2.00 Å, 1 Bi at 2.16 Å and 2 Ba at 2.87 to 2.92 Å, where O had 1 Sb at 2.00 Å, 1 Bi at 2.32 Å and 2 Ba at 2.84 to 2.86 Å. At a charge of 0, with one unpaired electron and 77% of the atoms' spin on one N, it has 1 Sb at 2.04 Å, 1 Bi at 2.29 Å and 2 Ba at 2.86 to 2.91 Å, where O had 1 Sb at 2.00 Å, 1 Bi at 2.32 Å and 2 Ba at 2.84 to 2.86 Å. At a charge of +1, it has 1 O at 1.70 Å, 1 Sb at 2.04 Å, 1 Bi at 2.46 Å and 2 Ba at 2.76 to 2.79 Å, where O had 1 Sb at 2.00 Å, 1 Bi at 2.32 Å and 2 Ba at 2.84 to 2.86 Å, and lies 0.4 Å off the site, and one O atom has moved 0.9 Å towards the defect's site.", "At a charge of +1, DD-RSH-CAM leaves a force of 1.2 eV/Å, net of any in the perfect cell, on an atom, so that state might gain up to some tenths of an eV by relaxing. With self-interaction taken out, the study in r²SCAN traps a hole 0.69 eV from the valence-band top, at a charge of 0. Methods can differ by half an eV or more on such a carrier, even on one structure.", "The remaining notes are on the crystal's structure and ground state.", "Without spin–orbit coupling, a wide gap in r²SCAN of an oxide of Bi is typically within about 10% of the measured edge of absorption."]}, "run_times": {"this_property": ["Our DFT code, r²SCAN DFPT permittivity and Born charges with their ground state (10 atoms, 4×4×4 k-mesh, further k-points of its own for the field's response): 17 s on 16 vCPUs (AMD EPYC).", "Our DFT code, RPA@r²SCAN dielectric matrix at one q-point with its ground state (10 atoms, 4 k-points, 656 empty bands, 150 eV screening cutoff): 11 s on 16 vCPUs (AMD EPYC).", "Our DFT code, DD-RSH-CAM single point (10 atoms, 4×4×4 k-mesh): 43 s on 16 vCPUs (AMD EPYC).", "Our DFT code, DD-RSH-CAM's screened stand-in single point with band energies (10 atoms, 4×4×4 k-mesh, bands at 3 k-points): 59 s on 16 vCPUs (AMD EPYC).", "Our DFT code, r²SCAN single point (10 atoms, 4×4×4 k-mesh): 8 s on 4 vCPUs (AMD EPYC).", "Our DFT code, HSE06 single point with band energies (10 atoms, 4×4×4 k-mesh, bands at 3 k-points): 40 s on 16 vCPUs (AMD EPYC).", "Our DFT code, r²SCAN single point with band energies (10 atoms, 5×5×5 k-mesh, bands at 4 k-points): 10 s on 4 vCPUs (AMD EPYC).", "Our DFT code, r²SCAN DFPT Γ-point phonons, permittivity and Born charges with their ground state (10 atoms, 4×4×4 k-mesh, further k-points of its own for the field's response): 22 s on 16 vCPUs (AMD EPYC).", "pydefect, finite-size charge corrections, 21 runs: 2 to 4 s each on 4 vCPUs, summing to 52 s.", "Its runs, timed or not, include those on the perfect crystal, and the semilocal search for the defect's structures."]}}